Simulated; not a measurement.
{"material": "amorphous Er₀.₇Al₀.₃O₀.₉₁N₀.₃₉ on monolayer WSe₂", "family": "amorphous insulators on monolayer channels", "design": {"channel": "WSe2", "host": "Er", "guest": "Al", "share": 0.3, "nitrogen": 0.3}, "what": "one periodic stack of amorphous Er₀.₇Al₀.₃O₀.₉₁N₀.₃₉ and monolayer WSe₂, with two interfaces", "formula": "Al17Er40W12H8N23O55Se24", "method": "A stack is periodic, with one perfect trigonal prismatic sheet of 12 formula units between the two faces of a film of the insulator. The film was melted and quenched alone by the learned potential PET-MAD, with every mass set to 25 u, and four hydrogens on each face, which extra anions balance (two H₂O in an oxide). Restraints kept it within 21 Å, the anions apart, and each hydrogen on an anion near its face. That potential, with D3's dispersion, laid the sheet on the film and set the stack's height. Then r²SCAN+rVV10 relaxed its atoms for up to about eight steps at Γ, and r²SCAN at one other k-point lined up the sheet and the film's middle by the potentials at their atoms. The insulator's edges are medians over 6 cells of the glass alone, which PET-MAD quenched and r²SCAN relaxed. They are from PBE0 with 1/ε∞ of exact exchange, in one snapshot of PET-MAD's zero-point and 300 K vibrations. The sheet is cut from the 2H crystal, as r²SCAN+rVV10 relaxes that. Its edges are the free sheet's in HSE06, each moved as spin–orbit coupling moves r²SCAN's. The code is our DFT code, but for the crystal, the spin–orbit shifts and the glass's ε∞, which are VASP's.", "check_against_measurements": {"summary": "This method failed its check, against 20 barriers for holes by photoemission on MoS₂ and WS₂ of one or more layers. A change of insulator was 1.31 eV off (root mean square), where 0.5 was allowed and predicting no change gives 1.28. The values were 1.0 eV off, and the worst, one each of TiO₂ and ZnO, 2.5 eV. Three changes of channel on silica were 0.95 eV off, against 0.57. Six conduction edges by internal photoemission were from 0.4 eV too low to 1.4 eV too high. These figures are from before hydrogen was tethered to the anions in the melt. The channel's gap, which the barrier for electrons subtracts, is unchecked, as are the density, the permittivity and the bonds.", "properties": {}}, "known_limit": "Where our DFT code holds a lanthanide's 4f shell in the core, it uses pslibrary's PAW files with an added f projector. That projector was set by agreement with VASP, so a repeat in VASP isn't wholly independent.", "caveats": ["The barriers rest on the dipoles of the film's faces, which the potential and the assumed amount of hydrogen set, and the standard errors leave that out. The potential feels no long-range field, and nothing keeps a film unpolarised. So a stack's barriers are for the film's middle, between faces whose own can differ by 2 eV. An insulator that is grown on a sheet may meet it quite differently, and its screening of the sheet's gap isn't included.", "A stack has a gap if r²SCAN gives it over 0.3 eV at its one k-point. The others are averaged in, and the mean is unsound if they are the majority.", "The learned potential treated Er as Y. DFT has Er with its 4f shell in the core, so the edges leave out any 4f levels.", "By our own rule, a cell is partly crystallised if its cations' strongest Bragg peak is over half a perfect crystal's. Glassy ones have 0.15 to 0.4 of it, and some lie between.", "The hybrid's gaps of these glasses can miss those of real films by about 2 eV either way. Silica's is 9.9 eV against a measured 8.9 (Afanas'ev and Stesmans, 2000).", "The quick quench leaves defects in some films, such as molecules of water, or silicon with under four anions."], "this_stack": {"electron_barrier_ev": 2.302, "hole_barrier_ev": -0.027, "r2scan_gap_at_one_k_point_ev": 0.559}, "mean_of_all_stacks": {"electron_barrier_ev": 2.279, "hole_barrier_ev": 0.004, "percent_with_a_gap": 87.5}, "partly_crystallised": false, "strongest_bragg_peak_of_the_cations": 0.187, "closest_pair_across_without_hydrogen": {"atoms": "Se–O", "angstrom": 3.1}, "hydrogens_on_no_anion": 0, "oxygens_with_two_or_more_hydrogens": 0, "quench_ps": 14.7, "structure_from_learned_potential": {"lattice_angstrom": [[11.424, 0.0, 0.0], [-5.712, 9.894, 0.0], [0.0, 0.0, 26.221]], "sites_fractional": [["W", 0.1648, 0.6531, 0.0608], ["Se", 0.8339, 0.3203, 0.9965], ["Se", 0.834, 0.3207, 0.1215], ["W", 0.3323, 0.9888, 0.0606], ["Se", 0.0009, 0.655, 0.997], ["Se", 0.9975, 0.6522, 0.1238], ["W", 0.1657, 0.1536, 0.0611], ["Se", 0.8327, 0.8212, 0.9973], ["Se", 0.8319, 0.8195, 0.1246], ["W", 0.3331, 0.4865, 0.0609], ["Se", 0.9974, 0.1506, 0.9982], ["Se", 0.9996, 0.1537, 0.1248], ["W", 0.5009, 0.8212, 0.061], ["Se", 0.1651, 0.4843, 0.998], ["Se", 0.1659, 0.4868, 0.1239], ["W", 0.4989, 0.3213, 0.0595], ["Se", 0.1649, 0.9867, 0.9974], ["Se", 0.165, 0.9869, 0.124], ["W", 0.666, 0.655, 0.0604], ["Se", 0.3306, 0.3197, 0.9969], ["Se", 0.3338, 0.3203, 0.124], ["W", 0.8316, 0.9862, 0.0615], ["Se", 0.4988, 0.6539, 0.9971], ["Se", 0.499, 0.6535, 0.1242], ["W", 0.6664, 0.1529, 0.0594], ["Se", 0.3337, 0.8223, 0.9988], ["Se", 0.332, 0.8206, 0.1239], ["W", 0.833, 0.4882, 0.0594], ["Se", 0.4988, 0.1537, 0.9962], ["Se", 0.5018, 0.1564, 0.1224], ["W", 0.9982, 0.8199, 0.0608], ["Se", 0.6655, 0.4885, 0.9964], ["Se", 0.6657, 0.4874, 0.1227], ["W", 0.9997, 0.3186, 0.0605], ["Se", 0.6666, 0.9858, 0.9969], ["Se", 0.6655, 0.9884, 0.1246], ["O", 0.2165, 0.4847, 0.3167], ["N", 0.4767, 0.9328, 0.4281], ["Er", 0.2865, 0.9287, 0.4072], ["Er", 0.1289, 0.2155, 0.6758], ["Er", 0.0722, 0.07, 0.3475], ["O", 0.6746, 0.7633, 0.8031], ["O", 0.5918, 0.5302, 0.7602], ["O", 0.9358, 0.1562, 0.3624], ["O", 0.417, 0.4722, 0.3738], ["Er", 0.8846, 0.5071, 0.822], ["O", 0.5035, 0.4951, 0.4952], ["N", 0.7965, 0.6962, 0.5549], ["O", 0.978, 0.2732, 0.2658], ["Al", 0.158, 0.3417, 0.2703], ["Er", 0.716, 0.5116, 0.4958], ["O", 0.6972, 0.1799, 0.6765], ["Al", 0.0455, 0.1992, 0.54], ["N", 0.1349, 0.0148, 0.7062], ["O", 0.064, 0.9657, 0.4313], ["Al", 0.7175, 0.486, 0.3465], ["Al", 0.4957, 0.8358, 0.4792], ["Er", 0.5677, 0.1352, 0.4764], ["O", 0.8411, 0.4697, 0.6325], ["O", 0.2078, 0.24, 0.4116], ["N", 0.0335, 0.3575, 0.6619], ["O", 0.5889, 0.445, 0.6443], ["N", 0.0724, 0.3827, 0.5247], ["Er", 0.9502, 0.2336, 0.4376], ["Er", 0.9233, 0.4458, 0.2609], ["Er", 0.6349, 0.9611, 0.654], ["Al", 0.7282, 0.2539, 0.7377], ["N", 0.7498, 0.6632, 0.3406], ["O", 0.6241, 0.7869, 0.479], ["N", 0.1279, 0.6207, 0.6852], ["Er", 0.5265, 0.9293, 0.3463], ["O", 0.3513, 0.0747, 0.2314], ["Er", 0.5489, 0.9901, 0.7769], ["Er", 0.9424, 0.1702, 0.8152], ["N", 0.8905, 0.0831, 0.502], ["Er", 0.8435, 0.8629, 0.4996], ["O", 0.7231, 0.3462, 0.2248], ["O", 0.449, 0.9892, 0.8459], ["O", 0.9415, 0.7387, 0.6627], ["Er", 0.2854, 0.4344, 0.4844], ["O", 0.0791, 0.2211, 0.8839], ["N", 0.3642, 0.1226, 0.4536], ["Er", 0.4353, 0.2665, 0.3821], ["O", 0.849, 0.9606, 0.2948], ["Al", 0.7371, 0.0354, 0.5457], ["O", 0.564, 0.8447, 0.728], ["N", 0.2016, 0.212, 0.516], ["O", 0.2888, 0.5775, 0.7985], ["N", 0.1667, 0.715, 0.5622], ["O", 0.2991, 0.1636, 0.793], ["O", 0.2811, 0.6476, 0.8988], ["Al", 0.5846, 0.6949, 0.7388], ["O", 0.3179, 0.866, 0.7548], ["N", 0.3617, 0.456, 0.5921], ["Er", 0.0859, 0.777, 0.7282], ["O", 0.0956, 0.8911, 0.3329], ["O", 0.7517, 0.7753, 0.7084], ["Er", 0.2225, 0.4445, 0.8699], ["O", 0.547, 0.1807, 0.7556], ["Er", 0.3988, 0.2867, 0.5559], ["Er", 0.102, 0.4615, 0.7545], ["N", 0.1144, 0.635, 0.2606], ["O", 0.6959, 0.1123, 0.3024], ["O", 0.7584, 0.1537, 0.7827], ["O", 0.6087, 0.795, 0.3557], ["Al", 0.835, 0.8212, 0.7729], ["O", 0.3042, 0.7728, 0.337], ["Er", 0.3638, 0.4018, 0.7656], ["N", 0.2273, 0.262, 0.3114], ["N", 0.846, 0.6482, 0.8804], ["Er", 0.9463, 0.7461, 0.3866], ["O", 0.8026, 0.7005, 0.4463], ["O", 0.6454, 0.4326, 0.4103], ["Er", 0.1253, 0.6066, 0.4919], ["Er", 0.2805, 0.7618, 0.83], ["Er", 0.2083, 0.5327, 0.6044], ["N", 0.4046, 0.0609, 0.3392], ["Er", 0.4528, 0.4589, 0.2872], ["Er", 0.6497, 0.2818, 0.6124], ["O", 0.0146, 0.1396, 0.6034], ["O", 0.5888, 0.6944, 0.2593], ["Al", 0.4389, 0.4565, 0.6552], ["Er", 0.5523, 0.6773, 0.5606], ["N", 0.1216, 0.2589, 0.7626], ["O", 0.4441, 0.8791, 0.2538], ["Al", 0.8847, 0.3366, 0.5288], ["O", 0.1512, 0.4402, 0.4136], ["O", 0.9029, 0.5021, 0.5222], ["O", 0.4071, 0.437, 0.851], ["N", 0.7957, 0.2055, 0.579], ["Er", 0.3635, 0.1011, 0.6948], ["N", 0.5692, 0.3645, 0.3092], ["Er", 0.6031, 0.6429, 0.4106], ["Al", 0.8982, 0.2011, 0.6335], ["O", 0.4282, 0.9483, 0.6633], ["Al", 0.2356, 0.3798, 0.3676], ["N", 0.7201, 0.8945, 0.5886], ["Al", 0.9578, 0.4657, 0.6746], ["O", 0.8536, 0.0608, 0.6769], ["Al", 0.7199, 0.79, 0.3097], ["Al", 0.8531, 0.1209, 0.3024], ["O", 0.6002, 0.308, 0.5331], ["Er", 0.3067, 0.6475, 0.2532], ["N", 0.8582, 0.4328, 0.7369], ["O", 0.2919, 0.4517, 0.2293], ["Er", 0.1227, 0.5886, 0.3559], ["Al", 0.201, 0.1198, 0.4597], ["O", 0.0881, 0.6591, 0.7998], ["O", 0.4119, 0.1428, 0.6107], ["N", 0.5496, 0.9712, 0.5316], ["Er", 0.8823, 0.8969, 0.6404], ["O", 0.6583, 0.3866, 0.8411], ["O", 0.3452, 0.2956, 0.689], ["O", 0.4109, 0.7358, 0.6133], ["Er", 0.7559, 0.564, 0.7003], ["O", 0.963, 0.9821, 0.7955], ["Er", 0.6283, 0.5642, 0.8431], ["O", 0.8874, 0.5044, 0.3392], ["Er", 0.9548, 0.6565, 0.588], ["Er", 0.3521, 0.7344, 0.6966], ["O", 0.3554, 0.6616, 0.4953], ["O", 0.797, 0.2677, 0.4684], ["Er", 0.2443, 0.8915, 0.2819], ["Er", 0.4742, 0.1942, 0.834], ["Al", 0.1309, 0.0908, 0.7687], ["N", 0.4226, 0.5707, 0.703], ["Er", 0.5496, 0.1818, 0.2741], ["O", 0.8836, 0.6968, 0.7721], ["O", 0.0093, 0.3899, 0.8319], ["O", 0.103, 0.7035, 0.4209], ["Er", 0.3634, 0.8955, 0.5832], ["H", 0.6161, 0.709, 0.2239], ["H", 0.3255, 0.0874, 0.1979], ["H", 0.7186, 0.3388, 0.1882], ["H", 0.5016, 0.9192, 0.2245], ["H", 0.9144, 0.7486, 0.8778], ["H", 0.8447, 0.6251, 0.918], ["H", 0.2871, 0.6813, 0.9329], ["H", 0.0909, 0.1592, 0.9051]]}, "structure_after_r2scan": {"lattice_angstrom": [[11.424, 0.0, 0.0], [-5.712, 9.894, 0.0], [0.0, 0.0, 26.221]], "sites_fractional": [["W", 0.1765, 0.6069, 0.064], ["Se", 0.8446, 0.2739, 0.9986], ["Se", 0.846, 0.2748, 0.1266], ["W", 0.3453, 0.9429, 0.0652], ["Se", 0.0122, 0.609, 0.9995], ["Se", 0.0097, 0.6057, 0.1278], ["W", 0.1774, 0.1073, 0.0644], ["Se", 0.8459, 0.7763, 0.0002], ["Se", 0.8439, 0.774, 0.1278], ["W", 0.3446, 0.4416, 0.0639], ["Se", 0.0112, 0.106, 0.0003], ["Se", 0.011, 0.1091, 0.1278], ["W", 0.512, 0.7741, 0.0645], ["Se", 0.1785, 0.4413, 0.9996], ["Se", 0.176, 0.4395, 0.1272], ["W", 0.5103, 0.2733, 0.0634], ["Se", 0.1786, 0.9411, 0.0009], ["Se", 0.1766, 0.9402, 0.1285], ["W", 0.6777, 0.6096, 0.063], ["Se", 0.3433, 0.2738, 0.0001], ["Se", 0.3448, 0.275, 0.1277], ["W", 0.8449, 0.9413, 0.0643], ["Se", 0.5104, 0.6086, 0.9997], ["Se", 0.5114, 0.6071, 0.1278], ["W", 0.6785, 0.1084, 0.0632], ["Se", 0.3462, 0.7773, 0.0023], ["Se", 0.3435, 0.7729, 0.1284], ["W", 0.8457, 0.441, 0.0626], ["Se", 0.5102, 0.1068, 0.9999], ["Se", 0.5145, 0.1099, 0.1277], ["W", 0.0108, 0.7736, 0.0642], ["Se", 0.6769, 0.4409, 0.9996], ["Se", 0.6782, 0.4426, 0.1253], ["W", 0.0109, 0.2739, 0.0627], ["Se", 0.678, 0.9402, 0.0003], ["Se", 0.6785, 0.9425, 0.1279], ["O", 0.1996, 0.4871, 0.3206], ["N", 0.4859, 0.9501, 0.4297], ["Er", 0.301, 0.9505, 0.4094], ["Er", 0.0932, 0.211, 0.6714], ["Er", 0.0901, 0.0902, 0.3473], ["O", 0.6598, 0.759, 0.7981], ["O", 0.5736, 0.5301, 0.7525], ["O", 0.9584, 0.1797, 0.3656], ["O", 0.4305, 0.4945, 0.37], ["Er", 0.8732, 0.5228, 0.8157], ["O", 0.5067, 0.5106, 0.4944], ["N", 0.7835, 0.7003, 0.5584], ["O", 0.9879, 0.282, 0.2666], ["Al", 0.1697, 0.3585, 0.2713], ["Er", 0.7164, 0.5268, 0.4969], ["O", 0.703, 0.1936, 0.6745], ["Al", 0.0475, 0.2019, 0.5422], ["N", 0.1119, 0.0166, 0.7036], ["O", 0.0763, 0.9887, 0.4283], ["Al", 0.7342, 0.5057, 0.3495], ["Al", 0.4965, 0.8518, 0.482], ["Er", 0.5756, 0.1522, 0.4782], ["O", 0.8269, 0.4786, 0.6286], ["O", 0.2318, 0.253, 0.4056], ["N", 0.0187, 0.3655, 0.6587], ["O", 0.568, 0.439, 0.6418], ["N", 0.0756, 0.4016, 0.5299], ["Er", 0.9603, 0.2491, 0.4417], ["Er", 0.9441, 0.4577, 0.2686], ["Er", 0.6264, 0.948, 0.6513], ["Al", 0.7157, 0.271, 0.7353], ["N", 0.7699, 0.6836, 0.3458], ["O", 0.6202, 0.7957, 0.4805], ["N", 0.1189, 0.6294, 0.681], ["Er", 0.5359, 0.9411, 0.3501], ["O", 0.3736, 0.0834, 0.2323], ["Er", 0.5187, 0.0025, 0.7573], ["Er", 0.9163, 0.1772, 0.8098], ["N", 0.8907, 0.0967, 0.5036], ["Er", 0.8309, 0.8742, 0.506], ["O", 0.754, 0.3476, 0.2283], ["O", 0.4328, 0.9997, 0.8309], ["O", 0.9315, 0.7426, 0.6611], ["Er", 0.2887, 0.4583, 0.4905], ["O", 0.0462, 0.2327, 0.8811], ["N", 0.376, 0.1422, 0.4546], ["Er", 0.4484, 0.2849, 0.3831], ["O", 0.8668, 0.9776, 0.2999], ["Al", 0.7374, 0.053, 0.5471], ["O", 0.5489, 0.8452, 0.7266], ["N", 0.2034, 0.235, 0.5102], ["O", 0.2705, 0.5833, 0.7905], ["N", 0.166, 0.7416, 0.5629], ["O", 0.2867, 0.177, 0.7838], ["O", 0.2435, 0.637, 0.892], ["Al", 0.5701, 0.6966, 0.7343], ["O", 0.2961, 0.8619, 0.7479], ["N", 0.3546, 0.4686, 0.5856], ["Er", 0.0737, 0.7828, 0.7254], ["O", 0.111, 0.9095, 0.3349], ["O", 0.7381, 0.7826, 0.703], ["Er", 0.1987, 0.4451, 0.8581], ["O", 0.5302, 0.201, 0.743], ["Er", 0.3958, 0.2972, 0.5517], ["Er", 0.083, 0.4665, 0.7492], ["N", 0.1249, 0.655, 0.2613], ["O", 0.7077, 0.1235, 0.3085], ["O", 0.7329, 0.1609, 0.7784], ["O", 0.6201, 0.8098, 0.358], ["Al", 0.8212, 0.8278, 0.7686], ["O", 0.3111, 0.7815, 0.3404], ["Er", 0.343, 0.407, 0.758], ["N", 0.2468, 0.2813, 0.3085], ["N", 0.8166, 0.6414, 0.878], ["Er", 0.9632, 0.7789, 0.3939], ["O", 0.8102, 0.7217, 0.4511], ["O", 0.6523, 0.4525, 0.4122], ["Er", 0.1291, 0.6291, 0.496], ["Er", 0.2727, 0.7677, 0.8225], ["Er", 0.2004, 0.5375, 0.6042], ["N", 0.4193, 0.0771, 0.3422], ["Er", 0.4675, 0.475, 0.2888], ["Er", 0.6354, 0.2886, 0.611], ["O", 0.0334, 0.1105, 0.5986], ["O", 0.6093, 0.7044, 0.2631], ["Al", 0.4214, 0.4596, 0.6495], ["Er", 0.5492, 0.6855, 0.5593], ["N", 0.1027, 0.2685, 0.7603], ["O", 0.4533, 0.8912, 0.2595], ["Al", 0.8881, 0.3543, 0.5299], ["O", 0.1667, 0.4538, 0.418], ["O", 0.9056, 0.5201, 0.5211], ["O", 0.3877, 0.4435, 0.8421], ["N", 0.7893, 0.2217, 0.5784], ["Er", 0.3393, 0.1189, 0.6886], ["N", 0.5866, 0.3819, 0.3102], ["Er", 0.6133, 0.6572, 0.4123], ["Al", 0.8554, 0.2183, 0.6421], ["O", 0.4387, 0.968, 0.6662], ["Al", 0.2467, 0.3951, 0.3684], ["N", 0.7191, 0.9027, 0.5852], ["Al", 0.9486, 0.4828, 0.6702], ["O", 0.8503, 0.0723, 0.6705], ["Al", 0.7363, 0.8059, 0.3137], ["Al", 0.8672, 0.136, 0.307], ["O", 0.5995, 0.3221, 0.5328], ["Er", 0.3138, 0.6648, 0.2658], ["N", 0.8477, 0.4486, 0.7321], ["O", 0.3071, 0.4826, 0.234], ["Er", 0.1272, 0.602, 0.3647], ["Al", 0.2122, 0.1399, 0.4574], ["O", 0.0769, 0.6728, 0.7972], ["O", 0.4004, 0.146, 0.6064], ["N", 0.5487, 0.9887, 0.5334], ["Er", 0.8841, 0.9051, 0.6371], ["O", 0.6448, 0.3915, 0.8314], ["O", 0.3145, 0.2987, 0.6814], ["O", 0.4144, 0.7555, 0.6132], ["Er", 0.7423, 0.5727, 0.6947], ["O", 0.9431, 0.9925, 0.7919], ["Er", 0.6082, 0.5626, 0.8338], ["O", 0.9023, 0.5142, 0.3438], ["Er", 0.9489, 0.6687, 0.587], ["Er", 0.3402, 0.7377, 0.6927], ["O", 0.3551, 0.6808, 0.4988], ["O", 0.8047, 0.2826, 0.4685], ["Er", 0.2576, 0.9071, 0.2861], ["Er", 0.4628, 0.2029, 0.8213], ["Al", 0.1123, 0.0998, 0.7647], ["N", 0.4084, 0.5755, 0.6968], ["Er", 0.566, 0.1945, 0.2806], ["O", 0.8684, 0.7019, 0.7675], ["O", 0.9897, 0.3972, 0.8242], ["O", 0.1139, 0.7269, 0.4247], ["Er", 0.3662, 0.9148, 0.5852], ["H", 0.6282, 0.7296, 0.2277], ["H", 0.3334, 0.135, 0.2198], ["H", 0.7186, 0.3915, 0.2068], ["H", 0.5068, 0.9341, 0.2296], ["H", 0.8836, 0.742, 0.8822], ["H", 0.8056, 0.6007, 0.9135], ["H", 0.2432, 0.661, 0.927], ["H", 0.0656, 0.1682, 0.8968]]}, "definitions": "The barrier for holes is the channel's valence edge less the insulator's, and that for electrons is the insulator's conduction edge less the channel's. By our own rule, the glass's valence edge passes over one filled level for every 20 anions, which in oxides usually puts it 0.2 to 0.7 eV under the highest, and with nitrogen can put it further. Its conduction edge passes over up to as many empty levels that are spread over fewer than ten atoms.", "run_times": ["r²SCAN and HSE06 on the channel in our DFT code, 2 runs (3 to 12 atoms): 24 to 45 s each on 16 vCPUs (AMD EPYC, Intel Xeon).", "melt, quench and vibrations of the glass with PET-MAD, 6 runs (106 atoms): 1,478 to 2,058 s each on 4 vCPUs (AMD EPYC).", "r²SCAN relaxation of the glass in our DFT code, 6 runs (106 atoms): 102 to 420 s each on 16 vCPUs (AMD EPYC).", "levels of the glass in our DFT code, once with HSE06 and twice with dielectric-dependent PBE0, 6 runs (106 atoms): 199 to 638 s each on 16 vCPUs (AMD EPYC, Intel Xeon).", "melt and quench of the film with PET-MAD, 16 runs (143 atoms): 1,095 to 1,635 s each on 4 vCPUs (AMD EPYC, Intel Xeon).", "relaxation of the sheet on the film with PET-MAD and D3, 16 runs (179 atoms): 256 to 771 s each on 4 vCPUs (AMD EPYC, Intel Xeon).", "r²SCAN+rVV10 relaxation of the stack in our DFT code, 16 runs (179 atoms): 114 to 290 s each on 16 vCPUs (AMD EPYC, Intel Xeon)."]}